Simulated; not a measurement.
{"material": "amorphous SiO₂/largely crystalline HfO₂ with an oxide layer of 50% Ce and 50% Sc", "family": "dipole layers between amorphous silica and largely crystalline hafnia", "design": {"dopant": "Sc", "codopant": "Ce", "share": 50}, "added_cations_1e14_per_cm2": {"Ce": 3.63, "Sc": 3.63}, "method": "Learned potentials made this structure. NEP89 quenched the two films, and PET-MAD relaxed them, and then, with every mass set to 25 u, melted the middle of the stack at 5000 K, held it at 3200 K for 4.5 ps, cooled it to 1400 K in 9 ps and then to 100 K, and relaxed it. r²SCAN at 500 eV (PAW, Γ point, dipole correction) then relaxed it for up to 12 steps, towards 0.12 eV/Å. Atoms tagged 0 stayed where the potentials put them, and those tagged 2 moved as one body. The undoped stacks' and crystalline oxides' values were calculated beforehand in the DFT code, with the same PAW files. A threshold shift is the vacuum step of a blank, which is the same stack with a layer of HfO₂, less this stack's.", "check_against_measurements": "This method missed its check: for six elements, differences between mean shifts were 0.32 V off, where 0.25 was allowed and predicting no change gives 0.44. That supports a large change's direction, and not its size. The other quantities are unchecked. No measured shift was compared for Ce. Measured with Sc alone, in other stacks: −0.05 V for a whole film of its oxide, with fixed charge taken out (Adachi et al., ECS Transactions 11(4), 157, 2007).", "limits": "There is no silicon channel, gate metal or fixed charge, and the layer was put at the interface by hand. The potentials have no explicit long-range electrostatics. PET-MAD's energies favour large dipoles more than r²SCAN's do, so it probably exaggerates differences between layers. The slab's free faces can set its gap. The melt's height is fixed by an assumed volume for each oxide, which the added thickness mostly repeats.", "note": "This is one small glass. Its step scatters from glass to glass by 0.6 to 1.2 V, depending on the layer, so only the mean of many is a prediction. A state's shares are as the DFT code divides it among the atoms, and another division would give other shares.", "zero_of_the_shifts": "The blank only adds HfO₂ to HfO₂, which should shift nothing, yet its vacuum step lies 0.26 ± 0.05 V from that of the stack with no layer, for an unknown cause. So the zero of these shifts is unsure by about that much, and those from the blank were mostly more negative than the measured ones.", "threshold_shift_of_all_cells_V": {"mean": -0.417, "standard_error": 0.062, "cells": 126, "mean_from_the_stack_with_no_layer": -0.152}, "r2SCAN": {"vacuum_step_hafnia_less_silica_eV": -1.496, "slab_gap_eV": 1.6, "highest_filled_state_shares": {"Si": 0.0, "O": 0.94, "Hf": 0.05, "Ce": 0.01, "Sc": 0.0}, "lowest_empty_state_shares": {"Si": 0.0, "O": 0.03, "Hf": 0.0, "Ce": 0.96, "Sc": 0.0}, "threshold_shift_V": -0.37, "largest_force_left_eV_per_angstrom": 0.103, "dopants": {"Ce": {"effective_coordination_number": 5.39, "oxygen_bond_angstrom": 2.263, "share_of_its_oxygens_on_Si": 0.24, "share_of_its_oxygens_on_Hf": 0.57}, "Sc": {"effective_coordination_number": 4.71, "oxygen_bond_angstrom": 2.051, "share_of_its_oxygens_on_Si": 0.2, "share_of_its_oxygens_on_Hf": 0.53}}, "Si_O_Si_bridges": 45, "oxygens_on_one_Si": 6, "O_O_bonds": 0}, "structure_from_the_learned_potentials": {"cell_angstrom": [10.5, 10.5, 29.0], "elements": "Si O O O O Si O Si O O O O O O O O Si O O O O Si Si O Si Si Si Si O O O O O O O O O Si O O O Si Si O O O Si O Si Si Si Si O O Si O O O O O O O Si Si O O Si Si O Si O O O O O O O Hf O O O O O O Hf Hf Hf Hf Hf Hf Hf O O Hf Hf Hf Hf Hf Hf Hf Hf Hf Hf O O O O O Hf O O O Hf O O Hf O O O O O O O O O O O O O Hf O O Hf O O O O O Hf O O O O O O O O Ce O O Ce Sc O O O Sc O Sc Ce O Sc O O O O Ce", "tags": "0000011001100101111111111000100010000001101111100111010010010100111111102211121211121211122221211111122122122111212211122212221222112222111221121111111111111111111111", "positions_angstrom": [[9.438, 1.567, 7.273], [3.667, 6.087, 7.432], [10.252, 8.343, 5.652], [7.912, 2.169, 7.426], [0.241, 3.894, 8.554], [0.802, 8.424, 11.763], [7.937, 2.727, 11.766], [0.986, 3.529, 7.18], [6.335, 0.138, 7.187], [7.841, 6.781, 15.062], [4.154, 0.271, 11.042], [3.45, 8.221, 8.956], [4.907, 9.695, 5.295], [1.022, 1.685, 11.172], [9.073, 8.654, 8.152], [1.118, 5.244, 12.576], [2.134, 5.879, 11.445], [6.236, 4.799, 12.134], [1.441, 5.7, 9.985], [3.834, 9.322, 13.336], [1.652, 9.816, 11.939], [6.256, 7.767, 10.365], [7.446, 3.913, 12.755], [2.108, 7.436, 11.854], [10.473, 5.115, 9.544], [6.342, 1.71, 7.542], [2.511, 9.424, 8.365], [1.383, 8.343, 5.856], [10.171, 8.083, 12.822], [2.467, 2.821, 7.303], [5.47, 8.047, 7.236], [5.261, 2.635, 6.726], [8.845, 4.767, 13.098], [9.355, 0.16, 6.492], [1.267, 4.969, 6.506], [10.402, 2.577, 6.417], [9.43, 6.233, 8.892], [3.481, 10.419, 5.707], [10.253, 1.352, 8.667], [1.571, 10.302, 9.397], [5.552, 6.668, 9.356], [2.72, 5.62, 6.186], [5.022, 5.884, 12.319], [9.884, 4.395, 10.863], [5.808, 1.466, 9.139], [5.85, 9.246, 9.823], [1.109, 1.567, 12.853], [7.583, 8.795, 5.907], [6.082, 9.27, 6.372], [5.626, 0.296, 10.302], [3.19, 10.402, 12.324], [9.227, 7.748, 9.468], [2.229, 6.995, 5.422], [9.387, 0.455, 10.951], [9.071, 9.065, 6.563], [2.196, 9.582, 5.137], [0.549, 0.605, 14.062], [1.453, 8.596, 7.462], [3.56, 4.339, 5.519], [7.874, 7.711, 10.359], [3.37, 10.364, 7.348], [0.022, 8.257, 10.317], [4.518, 7.212, 8.244], [3.714, 2.834, 6.206], [6.916, 3.427, 14.23], [0.295, 2.955, 13.166], [8.174, 1.088, 11.929], [10.289, 4.297, 12.43], [5.651, 7.316, 11.809], [0.317, 0.745, 10.059], [4.468, 5.999, 13.838], [3.457, 1.497, 5.276], [0.354, 9.895, 21.836], [3.858, 2.121, 22.045], [2.091, 3.448, 20.16], [3.822, 1.116, 18.096], [9.274, 8.9, 15.646], [7.357, 0.649, 23.425], [5.41, 6.033, 19.463], [7.352, 9.895, 21.838], [3.904, 3.695, 18.201], [5.727, 5.084, 16.349], [2.15, 5.959, 19.665], [5.604, 7.056, 23.856], [7.357, 4.977, 19.722], [3.856, 0.647, 23.424], [9.075, 2.281, 18.343], [7.357, 10.217, 19.71], [1.065, 5.008, 16.606], [2.105, 8.486, 22.321], [9.106, 3.239, 22.341], [9.103, 4.613, 23.81], [2.106, 1.799, 23.86], [9.195, 7.568, 18.559], [5.605, 8.486, 22.321], [0.416, 10.133, 19.67], [2.09, 2.343, 18.357], [5.619, 2.308, 18.494], [5.701, 7.687, 18.324], [3.76, 4.89, 19.812], [3.721, 10.16, 19.759], [7.354, 5.905, 23.435], [3.854, 5.906, 23.435], [5.784, 8.688, 20.153], [9.104, 7.055, 23.856], [5.604, 9.86, 23.788], [0.112, 6.211, 17.986], [2.103, 4.613, 23.81], [5.606, 3.238, 22.342], [0.385, 3.71, 18.188], [7.417, 8.872, 18.03], [5.564, 0.774, 19.917], [0.354, 5.905, 23.434], [7.331, 3.696, 18.203], [3.853, 4.646, 21.856], [0.356, 0.649, 23.424], [5.651, 3.549, 20.209], [0.399, 1.146, 17.873], [0.114, 8.986, 18.063], [0.354, 4.647, 21.854], [5.605, 4.614, 23.809], [7.355, 4.648, 21.855], [2.048, 0.862, 19.812], [0.355, 2.124, 22.045], [9.108, 9.858, 23.789], [2.104, 7.055, 23.854], [6.384, 10.372, 15.502], [3.855, 7.369, 22.039], [0.354, 7.369, 22.037], [9.105, 8.484, 22.321], [7.55, 6.366, 18.04], [9.073, 3.54, 20.102], [2.107, 3.238, 22.341], [9.106, 1.798, 23.863], [7.355, 7.368, 22.038], [7.357, 2.123, 22.046], [9.164, 0.78, 19.814], [10.128, 5.352, 15.375], [0.367, 5.023, 19.774], [5.608, 1.798, 23.863], [2.106, 9.86, 23.789], [5.398, 2.183, 16.358], [9.07, 8.767, 20.19], [3.85, 9.894, 21.836], [5.334, 8.031, 16.265], [2.131, 3.213, 16.35], [2.821, 5.81, 16.112], [3.378, 7.777, 14.837], [1.244, 7.928, 15.109], [9.117, 6.114, 20.051], [0.655, 10.014, 15.89], [7.255, 8.652, 15.785], [2.1, 8.895, 20.237], [2.853, 9.881, 15.847], [6.766, 0.48, 11.418], [7.38, 1.593, 15.143], [8.705, 2.629, 16.313], [9.838, 7.254, 14.534], [4.185, 3.996, 15.714], [7.32, 1.142, 18.174], [4.601, 10.402, 16.54], [2.752, 1.353, 13.008], [3.685, 5.408, 11.456], [4.205, 9.066, 18.173], [8.263, 0.861, 13.515], [7.837, 4.869, 16.004]]}, "structure_after_r2SCAN": {"cell_angstrom": [10.5, 10.5, 29.0], "elements": "Si O O O O Si O Si O O O O O O O O Si O O O O Si Si O Si Si Si Si O O O O O O O O O Si O O O Si Si O O O Si O Si Si Si Si O O Si O O O O O O O Si Si O O Si Si O Si O O O O O O O Hf O O O O O O Hf Hf Hf Hf Hf Hf Hf O O Hf Hf Hf Hf Hf Hf Hf Hf Hf Hf O O O O O Hf O O O Hf O O Hf O O O O O O O O O O O O O Hf O O Hf O O O O O Hf O O O O O O O O Ce O O Ce Sc O O O Sc O Sc Ce O Sc O O O O Ce", "tags": "0000011001100101111111111000100010000001101111100111010010010100111111102211121211121211122221211111122122122111212211122212221222112222111221121111111111111111111111", "positions_angstrom": [[9.438, 1.567, 7.273], [3.667, 6.087, 7.432], [10.252, 8.343, 5.652], [7.912, 2.169, 7.426], [0.241, 3.894, 8.554], [0.977, 8.516, 11.64], [8.067, 2.765, 11.627], [0.986, 3.529, 7.18], [6.335, 0.138, 7.187], [8.262, 7.026, 14.758], [4.238, 0.389, 10.908], [3.45, 8.221, 8.956], [4.907, 9.695, 5.295], [1.052, 1.758, 11.114], [9.073, 8.654, 8.152], [1.287, 5.39, 12.488], [2.268, 5.961, 11.295], [6.411, 4.86, 11.92], [1.526, 5.726, 9.868], [4.082, 9.473, 13.179], [1.824, 9.898, 11.85], [6.326, 7.825, 10.312], [7.595, 3.97, 12.594], [2.277, 7.528, 11.64], [10.528, 5.15, 9.506], [6.342, 1.71, 7.542], [2.511, 9.424, 8.365], [1.383, 8.343, 5.856], [10.401, 8.283, 12.775], [2.467, 2.821, 7.303], [5.47, 8.047, 7.236], [5.261, 2.635, 6.726], [8.987, 4.786, 13.071], [9.355, 0.16, 6.492], [1.267, 4.969, 6.506], [10.402, 2.577, 6.417], [9.43, 6.233, 8.892], [3.481, 10.419, 5.707], [10.253, 1.352, 8.667], [1.589, 10.319, 9.381], [5.597, 6.709, 9.339], [2.72, 5.62, 6.186], [5.166, 5.901, 12.161], [10.004, 4.482, 10.874], [5.891, 1.528, 9.136], [5.94, 9.304, 9.781], [1.259, 1.685, 12.766], [7.583, 8.795, 5.907], [6.082, 9.27, 6.372], [5.736, 0.351, 10.268], [3.331, 10.512, 12.204], [9.278, 7.757, 9.457], [2.229, 6.995, 5.422], [9.468, 0.426, 10.92], [9.071, 9.065, 6.563], [2.196, 9.582, 5.137], [0.704, 0.709, 13.953], [1.453, 8.596, 7.462], [3.56, 4.339, 5.519], [7.939, 7.742, 10.367], [3.37, 10.364, 7.348], [0.099, 8.259, 10.264], [4.518, 7.212, 8.244], [3.714, 2.834, 6.206], [7.049, 3.549, 14.075], [0.538, 3.099, 13.138], [8.286, 1.131, 11.864], [10.471, 4.42, 12.418], [5.719, 7.385, 11.758], [0.359, 0.77, 10.031], [4.695, 5.969, 13.705], [3.457, 1.497, 5.276], [0.891, 10.404, 21.572], [4.396, 2.631, 21.78], [2.615, 3.938, 19.914], [4.285, 1.538, 17.899], [9.706, 8.875, 15.914], [7.894, 1.158, 23.161], [5.936, 6.473, 19.267], [7.89, 10.404, 21.574], [4.412, 4.079, 17.962], [6.204, 5.31, 16.14], [2.674, 6.411, 19.304], [6.142, 7.565, 23.592], [7.899, 5.45, 19.44], [4.394, 1.157, 23.159], [9.595, 2.717, 18.12], [7.879, 10.652, 19.448], [1.53, 5.346, 16.354], [2.642, 8.996, 22.056], [9.643, 3.749, 22.076], [9.641, 5.123, 23.545], [2.644, 2.308, 23.596], [9.707, 8.058, 18.162], [6.143, 8.995, 22.056], [0.939, 10.611, 19.457], [2.606, 2.772, 18.169], [6.146, 2.735, 18.282], [6.212, 8.107, 18.137], [4.27, 5.331, 19.541], [4.242, 10.608, 19.514], [7.892, 6.415, 23.171], [4.392, 6.415, 23.17], [6.271, 9.174, 19.93], [9.642, 7.564, 23.591], [6.141, 10.369, 23.523], [0.573, 6.612, 17.632], [2.64, 5.123, 23.545], [6.144, 3.747, 22.077], [0.888, 4.124, 17.948], [7.861, 9.304, 17.813], [6.093, 1.244, 19.667], [0.892, 6.414, 23.169], [7.878, 4.106, 17.959], [4.391, 5.155, 21.591], [0.893, 1.158, 23.159], [6.188, 4.012, 19.944], [0.921, 1.54, 17.653], [0.791, 9.385, 17.884], [0.892, 5.156, 21.59], [6.142, 5.123, 23.545], [7.893, 5.157, 21.59], [2.556, 1.346, 19.642], [0.893, 2.633, 21.781], [9.645, 10.368, 23.524], [2.641, 7.564, 23.59], [6.763, 10.566, 15.391], [4.393, 7.879, 21.774], [0.892, 7.878, 21.773], [9.643, 8.994, 22.056], [8.025, 6.806, 17.747], [9.614, 4.029, 19.842], [2.644, 3.747, 22.076], [9.644, 2.307, 23.598], [7.892, 7.878, 21.773], [7.895, 2.633, 21.782], [9.674, 1.267, 19.581], [10.574, 5.54, 15.098], [0.868, 5.518, 19.498], [6.146, 2.308, 23.598], [2.644, 10.37, 23.525], [5.879, 2.433, 16.17], [9.597, 9.248, 19.868], [4.388, 10.403, 21.571], [5.794, 8.145, 16.083], [2.616, 3.553, 16.111], [3.318, 6.133, 15.981], [3.848, 7.998, 14.775], [1.698, 8.149, 15.0], [9.64, 6.611, 19.723], [1.129, 10.247, 15.812], [7.659, 8.831, 15.576], [2.646, 9.367, 19.976], [3.282, 10.164, 15.68], [6.853, 0.522, 11.414], [7.707, 1.824, 15.098], [9.155, 2.983, 16.051], [10.281, 7.48, 14.494], [4.647, 4.282, 15.455], [7.853, 1.553, 17.899], [5.007, 10.854, 16.341], [2.896, 1.463, 12.881], [3.808, 5.444, 11.329], [4.771, 9.529, 17.912], [8.468, 0.989, 13.445], [8.275, 5.094, 15.687]]}, "run_times": ["melt and quench of 2 cells with the learned potential PET-MAD, 64 runs (166 atoms): 2,159 to 4,455 s each on 4 vCPUs (AMD EPYC, Intel Xeon).", "r²SCAN relaxation, 127 runs (166 atoms): 387 to 5,953 s each on 16 vCPUs (AMD EPYC, Intel Xeon).", "HSE06 single point, 4 runs (166 atoms): 468 to 1,099 s each on 16 vCPUs (AMD EPYC, Intel Xeon)."]}